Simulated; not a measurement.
{"formula": "Cs3La2YO6", "space_group": "C2/m", "property": "refractive index and optical absorption", "method": {"name": "r²SCAN by independent particles, moved to HSE06's gap, without excitons, local fields, phonons or spin–orbit coupling", "program": "dft", "known_error": "In our tests on 54 crystals with direct gaps over 1.2 eV, it missed the refractive index measured below the gap by 3% on average, while Abbe numbers were about a quarter too high, and absorption near the edge was often only half the measured."}, "notes": ["r²SCAN misplaces the f levels of La, so the transitions from or to them are unreliable.", "The onsets share the error of HSE06's gap. In our tests on 150 semiconductors to which it gave 1 to 4 eV, HSE06 missed the measured gap by 0.3 eV on average, and was up to about 1 eV too narrow in ionic ones.", "Coordinates of k are in the reciprocal axes of the conventional cell.", "The remaining notes are on the crystal's structure and ground state.", "The gap in r²SCAN is typically 20 to 30% too narrow, by our tests."], "structure": {"cell": {"a": 6.388, "b": 11.062, "c": 7.202, "beta": 107.16}, "sites": [["Cs", "2a", 0, 0, 0], ["Cs", "4g", 0, 0.3345, 0], ["La", "4h", 0, 0.1668, 0.5], ["Y", "2d", 0, 0.5, 0.5], ["O", "4i", 0.2381, 0, 0.6694], ["O", "8j", 0.2152, 0.3409, 0.6682]], "relaxed_in": "r²SCAN", "starting_structure": "a calculated one from the Alexandria database"}, "values": {"refractive_index_at_long_wavelengths": 1.91, "electronic_permittivity": 3.65, "refractive_index_at_589_nm": 1.95, "refractive_index_at_589_nm_by_polarisation": {"perpendicular to the ab plane": 1.91, "along b": 1.97, "along a": 1.97}, "birefringence_at_long_wavelengths": 0.057, "birefringence_at_589_nm": 0.06, "abbe_number": 36, "onset_of_direct_absorption_at_1_per_μm_eV": 4.13, "onset_above_band_gap_eV": 0.18, "onset_of_direct_absorption_at_10_per_μm_eV": 5.8, "direct_absorption_at_589_nm_per_μm": 0, "efficiency_of_an_ideal_solar_cell_0.5_μm_thick_by_direct_absorption_percent": 0.0}, "ground_state": {"method": "r²SCAN", "program": "dft", "energy_above_hull_meV_per_atom": 9, "magnetic_order": "none"}, "notes_on_the_results": {"notes": ["Every transition is moved up by 0.93 eV, which makes the least direct gap 4.03 eV, as in HSE06. The band gap in HSE06 is 3.95 eV, and without phonons nothing is absorbed between the two.", "The transition across r²SCAN's least direct gap, at the zone-boundary point k = (0.5, 0.5, −0.5), is weak: its Kane energy 2|p|²/m is 0.11 eV, as a mean over polarisations. The first transition at that point whose mean Kane energy is 1 eV or more lies 2.96 eV higher.", "The polarisations' onsets lie close together: their spread, from where one reaches 1 per μm to where all do, is 0.02 eV.", "Up to 11 eV, the mean ε₂, smoothed by 0.1 eV, has peaks of 4.3 at 7.6 eV and 4.8 at 8.8 eV."]}, "run_times": {"this_property": ["HSE06 single point with band energies (12 atoms, 3×3×3 k-mesh, bands at 7 k-points): 14 s on 16 vCPUs (Intel Xeon).", "r²SCAN single point with independent-particle optics (12 atoms, 84 k-points, 124 bands, k·p interpolation between the k-points): 3.4 min on 4 vCPUs (Intel Xeon).", "r²SCAN single point with independent-particle optics (12 atoms, 84 k-points, 1 k-point for the optics, 52 empty bands): 63 s on 4 vCPUs (Intel Xeon).", "Together these used 21 vCPU-minutes."]}}